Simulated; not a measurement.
{"formula": "Ca2Zn4GaGe3", "space_group": "P-4m2", "property": "Bader charges", "method": {"name": "r²SCAN, with Bader's analysis of the density", "program": "our DFT code", "known_error": "In our tests on over 100 crystals, our DFT code's and VASP's mean charges of an element differed by 0.01 e in the median, and by about 0.3 e at most, in perchlorates, where our DFT code's match a calculation with all the electrons."}, "notes": ["Sites are numbered by element in the order of the structure's list, and are given only where an element's atoms differ by 0.05 e or more.", "A Bader charge is not an oxidation state: in a salt it's usually smaller, and in an alloy it also counts how the atoms share the space.", "Our own script averages the atoms' charges, and gives any maximum of the density on a bond between two like atoms of a non-metal or metalloid to those atoms.", "Electrons between the atoms, as in an electride, count as an atom's unless the density has a maximum there."], "values": {"mean_charges_e": {"Ca": 1.41, "Zn": 0.01, "Ga": -0.23, "Ge": -0.88}, "charges_of_unlike_sites_e": {"Zn1": 0.18, "Zn2": 0.17, "Zn3": -0.16, "Ge1": -0.58, "Ge2": -1.03}, "mean_basin_volumes_Å3": {"Ca": 14.4, "Zn": 16.7, "Ga": 20.1, "Ge": 24.4}}, "structure": {"cell": {"a": 4.19, "c": 10.763}, "sites": [["Ca", "2g", 0, 0.5, 0.2473], ["Zn", "1a", 0, 0, 0], ["Zn", "1b", 0.5, 0.5, 0], ["Zn", "2g", 0, 0.5, 0.6375], ["Ga", "1c", 0.5, 0.5, 0.5], ["Ge", "1d", 0, 0, 0.5], ["Ge", "2g", 0, 0.5, 0.8627]], "relaxed_in": "r²SCAN", "starting_structure": "a calculated one from the Alexandria database"}, "ground_state": {"method": "r²SCAN", "program": "our DFT code", "energy_above_hull_meV_per_atom": 2, "magnetic_order": "none"}, "run_times": {"this_property": ["Our DFT code, r²SCAN single point with Bader charges (10 atoms, 432 k-points): 39 s on 4 vCPUs (AMD EPYC)."]}}